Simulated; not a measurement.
{"formula": "CaLa4Y2", "space_group": "R-3m", "property": "electric field gradients and quadrupole couplings", "method": {"name": "r²SCAN", "program": "dft", "known_error": "These runs use the DFT code's usual PAW data, as the ground state did."}, "notes": ["The gradients are for atoms at rest. Vzz is the tensor's principal value of largest size. A coupling is the size of eQVzz/h, for the isotope's tabulated quadrupole moment Q (Stone, IAEA, INDC(NDS)-0833, 2021). A site's number counts its element's sites in the structure's order.", "The gradients are those of the magnetic state, whose order, uneven filling of the orbitals or slight distortion can give a site a gradient or an asymmetry that the structure's symmetry forbids. Where it makes a site's atoms differ, the largest is given. An NQR line leaves out the hyperfine field of that order, which would split it.", "The remaining notes are on the crystal's structure and ground state.", "r²SCAN can give a metal moments that are too large, or that the real one lacks, and can choose the wrong order."], "caution": "Some of these results are doubtful; see the notes after them.", "structure": {"cell": {"a": 3.764, "c": 64.397}, "sites": [["Ca", "3a", 0, 0, 0], ["La", "6c", 0, 0, 0.1427], ["La", "6c", 0, 0, 0.2824], ["Y", "6c", 0, 0, 0.4298]], "relaxed_in": "r²SCAN", "starting_structure": "a calculated one from the Alexandria database"}, "values": {"sites": {"Ca": {"Vzz_1e21_V_per_m2": -0.6, "asymmetry": 0.0, "isotope": "43Ca", "quadrupole_coupling_size_MHz": 0.596, "highest_NQR_line_MHz": 0.128}, "La1": {"Vzz_1e21_V_per_m2": 1.93, "asymmetry": 0.0, "Vzz_axis": "along c", "isotope": "139La", "quadrupole_coupling_size_MHz": 9.61, "highest_NQR_line_MHz": 2.06}, "La2": {"Vzz_1e21_V_per_m2": -1.64, "asymmetry": 0.0, "Vzz_axis": "along c", "isotope": "139La", "quadrupole_coupling_size_MHz": 8.19, "highest_NQR_line_MHz": 1.75}, "Y": {"Vzz_1e21_V_per_m2": 3.83, "asymmetry": 0.0}}}, "ground_state": {"method": "r²SCAN", "program": "dft", "energy_above_hull_meV_per_atom": null, "magnetic_order": "antiferromagnetic"}, "notes_on_the_results": {"notes": ["At Ca and Y, a coarser mesh of k-points may change the gradient by up to a quarter, or by 0.04 × 10²¹ V/m² where it is small.", "The remaining notes are on the crystal's structure and ground state.", "We don't give the energy above the hull, which is in doubt."]}, "run_times": {"this_property": ["r²SCAN single point with electric field gradients (14 atoms, 484 k-points, spin-polarised): 3.9 min on 16 vCPUs (Intel Xeon).", "r²SCAN single point with electric field gradients on a coarser k-mesh as a check (14 atoms, 169 k-points, spin-polarised): 3.0 min on 4 vCPUs (Intel Xeon).", "Together these used 75 vCPU-minutes."]}}